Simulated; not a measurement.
{"formula": "Co(AsF6)2", "space_group": "P-1", "property": "infrared spectrum", "method": {"name": "r²SCAN+U+rVV10 (U = 2.3 eV on Co), from the harmonic vibrations at Γ and the Born charges, with those charges from Berry phases, and with the electronic permittivity in HSE06", "program": "dft", "known_error": "In our tests of r²SCAN on 200 measured infrared and Raman lines of 41 crystals, half of the frequencies were within 1.6% and nine in ten within 7%, soft ones worst, but no intensity was compared with a measurement; none of those tests was on a magnet."}, "notes": ["In our tests HSE06's electronic permittivity was 5% below the measured one in MnO, and 7 to 25% below PBEsol+U's in four oxides.", "By symmetry, the optical modes are 21Ag, seen in Raman spectra alone; and 21Au, seen in infrared spectra alone.", "Only a few kinds of bond are examined in naming a mode's motion, so it may also stretch others.", "The lines are at their harmonic, transverse frequencies. Stability away from Γ wasn't calculated. Intensities are areas, averaged over directions and for a mole of the formula as it's written. A relative one has the largest as 100, and is null where symmetry forbids the line. Only the main shares of the kinetic energy are given.", "The remaining notes are on the crystal's structure and ground state.", "In our tests on five chlorides and bromides, the gap in r²SCAN with a U was up to 1.5 eV too narrow. We have tested no fluoride, whose gap may be several eV too narrow.", "r²SCAN+U+rVV10 can choose the wrong magnetic order, or give one to a crystal that really has none."], "caution": "Some of these results are doubtful; see the notes after them.", "structure": {"cell": {"a": 4.825, "b": 5.192, "c": 8.333, "alpha": 74.59, "beta": 89.95, "gamma": 62.34}, "sites": [["Co", "1a", 0, 0, 0], ["As", "2i", 0.2591, 0.5064, 0.7382], ["F", "2i", 0.0196, 0.2719, 0.4316], ["F", "2i", 0.0031, 0.7215, 0.866], ["F", "2i", 0.0756, 0.2699, 0.7962], ["F", "2i", 0.4358, 0.7282, 0.7141], ["F", "2i", 0.4789, 0.7344, 0.0645], ["F", "2i", 0.4843, 0.7369, 0.3586]], "relaxed_in": "r²SCAN+U+rVV10 (U = 2.3 eV on Co)", "starting_structure": "a guess, made by putting other elements into another crystal's structure, and relaxing or resizing it with learned potentials"}, "values": {"infrared_active_lines": 21, "strongest_line_cm-1": 600, "its_intensity_km_per_mol": 441, "total_intensity_km_per_mol": 3343, "highest_polar_longitudinal_frequency_cm-1": 791, "lines": [{"frequency_cm-1": 80, "symmetry": "Ag", "relative_intensity": null, "raman_active": true, "kinetic_energy": "F 65%, As 35%", "motion": "shifts AsF₆ groups"}, {"frequency_cm-1": 93, "symmetry": "Au", "relative_intensity": 2, "raman_active": false, "kinetic_energy": "F 83%, Co 16%", "motion": "turns AsF₆ groups"}, {"frequency_cm-1": 95, "symmetry": "Ag", "relative_intensity": null, "raman_active": true, "kinetic_energy": "F 67%, As 33%", "motion": "shifts AsF₆ groups"}, {"frequency_cm-1": 104, "symmetry": "Au", "relative_intensity": 0, "raman_active": false, "kinetic_energy": "F 95%", "motion": "turns AsF₆ groups"}, {"frequency_cm-1": 105, "symmetry": "Ag", "relative_intensity": null, "raman_active": true, "kinetic_energy": "F 64%, As 36%", "motion": "shifts AsF₆ groups"}, {"frequency_cm-1": 116, "symmetry": "Au", "relative_intensity": 2, "raman_active": false, "kinetic_energy": "F 88%", "motion": "turns AsF₆ groups"}, {"frequency_cm-1": 135, "symmetry": "Ag", "relative_intensity": null, "raman_active": true, "kinetic_energy": "F 94%", "motion": "turns AsF₆ groups"}, {"frequency_cm-1": 143, "symmetry": "Ag", "relative_intensity": null, "raman_active": true, "kinetic_energy": "F 96%", "motion": "turns AsF₆ groups"}, {"frequency_cm-1": 178, "symmetry": "Ag", "relative_intensity": null, "raman_active": true, "kinetic_energy": "F 89%", "motion": "turns AsF₆ groups"}, {"frequency_cm-1": 191, "symmetry": "Au", "relative_intensity": 31, "raman_active": false, "kinetic_energy": "Co 56%, F 43%"}, {"frequency_cm-1": 208, "symmetry": "Au", "relative_intensity": 15, "raman_active": false, "kinetic_energy": "F 49%, Co 48%"}, {"frequency_cm-1": 216, "symmetry": "Au", "relative_intensity": 8, "raman_active": false, "kinetic_energy": "F 71%, Co 28%", "motion": "bends AsF₆ groups"}, {"frequency_cm-1": 244, "symmetry": "Ag", "relative_intensity": null, "raman_active": true, "kinetic_energy": "F 99%", "motion": "bends AsF₆ groups"}, {"frequency_cm-1": 249, "symmetry": "Au", "relative_intensity": 8, "raman_active": false, "kinetic_energy": "F 74%, Co 22%", "motion": "bends AsF₆ groups"}, {"frequency_cm-1": 261, "symmetry": "Ag", "relative_intensity": null, "raman_active": true, "kinetic_energy": "F 98%", "motion": "bends AsF₆ groups"}, {"frequency_cm-1": 263, "symmetry": "Au", "relative_intensity": 14, "raman_active": false, "kinetic_energy": "F 66%, Co 27%", "motion": "bends AsF₆ groups"}, {"frequency_cm-1": 267, "symmetry": "Ag", "relative_intensity": null, "raman_active": true, "kinetic_energy": "F 99%", "motion": "bends AsF₆ groups"}, {"frequency_cm-1": 291, "symmetry": "Au", "relative_intensity": 17, "raman_active": false, "kinetic_energy": "F 85%", "motion": "bends AsF₆ groups"}, {"frequency_cm-1": 344, "symmetry": "Au", "relative_intensity": 53, "raman_active": false, "kinetic_energy": "F 75%, As 24%", "motion": "bends AsF₆ groups"}, {"frequency_cm-1": 349, "symmetry": "Au", "relative_intensity": 48, "raman_active": false, "kinetic_energy": "F 77%, As 22%", "motion": "bends AsF₆ groups"}, {"frequency_cm-1": 350, "symmetry": "Ag", "relative_intensity": null, "raman_active": true, "kinetic_energy": "F 66%, As 34%", "motion": "bends AsF₆ groups"}, {"frequency_cm-1": 357, "symmetry": "Au", "relative_intensity": 28, "raman_active": false, "kinetic_energy": "F 79%, As 19%", "motion": "bends AsF₆ groups"}, {"frequency_cm-1": 361, "symmetry": "Ag", "relative_intensity": null, "raman_active": true, "kinetic_energy": "F 82%, As 18%", "motion": "bends AsF₆ groups"}, {"frequency_cm-1": 370, "symmetry": "Ag", "relative_intensity": null, "raman_active": true, "kinetic_energy": "F 89%", "motion": "bends AsF₆ groups"}, {"frequency_cm-1": 372, "symmetry": "Ag", "relative_intensity": null, "raman_active": true, "kinetic_energy": "F 97%", "motion": "bends AsF₆ groups"}, {"frequency_cm-1": 378, "symmetry": "Au", "relative_intensity": 34, "raman_active": false, "kinetic_energy": "F 68%, As 23%", "motion": "bends AsF₆ groups"}, {"frequency_cm-1": 385, "symmetry": "Ag", "relative_intensity": null, "raman_active": true, "kinetic_energy": "F 88%", "motion": "bends AsF₆ groups"}, {"frequency_cm-1": 395, "symmetry": "Au", "relative_intensity": 39, "raman_active": false, "kinetic_energy": "F 78%", "motion": "bends AsF₆ groups"}, {"frequency_cm-1": 406, "symmetry": "Au", "relative_intensity": 29, "raman_active": false, "kinetic_energy": "F 83%", "motion": "bends AsF₆ groups"}, {"frequency_cm-1": 416, "symmetry": "Ag", "relative_intensity": null, "raman_active": true, "kinetic_energy": "F 80%, As 20%", "motion": "bends AsF₆ groups"}, {"frequency_cm-1": 477, "symmetry": "Ag", "relative_intensity": null, "raman_active": true, "kinetic_energy": "F 99%", "motion": "stretches As–F antisymmetrically"}, {"frequency_cm-1": 487, "symmetry": "Ag", "relative_intensity": null, "raman_active": true, "kinetic_energy": "F 99%", "motion": "stretches As–F antisymmetrically"}, {"frequency_cm-1": 500, "symmetry": "Au", "relative_intensity": 48, "raman_active": false, "kinetic_energy": "F 99%", "motion": "stretches As–F antisymmetrically"}, {"frequency_cm-1": 516, "symmetry": "Au", "relative_intensity": 45, "raman_active": false, "kinetic_energy": "F 99%", "motion": "stretches As–F antisymmetrically"}, {"frequency_cm-1": 600, "symmetry": "Au", "relative_intensity": 100, "raman_active": false, "kinetic_energy": "F 90%", "motion": "stretches As–F"}, {"frequency_cm-1": 643, "symmetry": "Ag", "relative_intensity": null, "raman_active": true, "kinetic_energy": "F 92%", "motion": "stretches As–F"}, {"frequency_cm-1": 727, "symmetry": "Ag", "relative_intensity": null, "raman_active": true, "kinetic_energy": "F 79%, As 21%", "motion": "stretches As–F antisymmetrically"}, {"frequency_cm-1": 728, "symmetry": "Au", "relative_intensity": 85, "raman_active": false, "kinetic_energy": "F 80%, As 20%", "motion": "stretches As–F antisymmetrically"}, {"frequency_cm-1": 735, "symmetry": "Au", "relative_intensity": 76, "raman_active": false, "kinetic_energy": "F 82%, As 18%", "motion": "stretches As–F antisymmetrically"}, {"frequency_cm-1": 738, "symmetry": "Ag", "relative_intensity": null, "raman_active": true, "kinetic_energy": "F 78%, As 22%", "motion": "stretches As–F antisymmetrically"}, {"frequency_cm-1": 750, "symmetry": "Au", "relative_intensity": 76, "raman_active": false, "kinetic_energy": "F 81%, As 19%", "motion": "stretches As–F antisymmetrically"}, {"frequency_cm-1": 772, "symmetry": "Ag", "relative_intensity": null, "raman_active": true, "kinetic_energy": "F 76%, As 24%", "motion": "stretches As–F antisymmetrically"}]}, "ground_state": {"method": "r²SCAN+U+rVV10", "program": "dft", "energy_above_hull_meV_per_atom": 0, "magnetic_order": "antiferromagnetic"}, "notes_on_the_results": {"notes": ["The second strongest line, at 728 cm⁻¹, is 85% as strong as the strongest, so a small error could make them change places.", "The Born charges, as means over directions and each element's atoms, are 2.34 for Co, 4.09 for As and −0.88 for F. A line's dipole needn't follow from the mean Born charges, since their principal values run from −1.83 to −0.58 for F."]}, "run_times": {"this_property": ["r²SCAN+U+rVV10 finite-difference Γ-point phonons with their ground state (30 atoms, 36 k-points, spin-polarised): 21 min on 16 vCPUs (Intel Xeon).", "r²SCAN+U+rVV10 single point with Berry-phase polarisation, 46 runs (30 atoms, 45 k-points, spin-polarised): 13 to 93 s each on 16 vCPUs, summing to 34 min.", "HSE06 single point (30 atoms, 12 k-points, spin-polarised): 6.1 min on 16 vCPUs (Intel Xeon).", "HSE06 DFPT permittivity and Born charges with their ground state (30 atoms, 12 k-points, further k-points of its own for the field's response, spin-polarised): 3.4 min on 32 vCPUs (AMD EPYC).", "Together these used 18 vCPU-hours."]}}